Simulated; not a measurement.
{"formula": "MgCo2O4", "space_group": "Fd-3m", "property": "large polarons", "method": {"name": "r²SCAN+U (U = 2.3 eV on Co), by Fröhlich's model and Feynman's solution of it, from the band masses, the Born charges and the vibrations at Γ", "program": "dft", "known_error": "In our tests on six simple semiconductors and halides, the electrons' coupling lay within 20% of the value that follows from measurements in five (listed by Devreese, arXiv:cond-mat/0004497) and was half of it in CuCl (whose measured phonon we took from memory), and holes, edges of d or f bands and compounds of Pb, Bi or Po weren't tested."}, "notes": ["Masses are in electron masses, at the polar phonons' energy from each band edge, and α is the Fröhlich coupling. The model leaves out short-range forces, which can trap a carrier whatever its α.", "Here k is in the reciprocal vectors of the cell that is given.", "The remaining notes are on the crystal's structure and ground state.", "In a compound of low-spin Fe, Co or Ni without moments, the gap in r²SCAN+U can be too wide as well as too narrow."], "structure": {"origin_choice": 2, "cell": {"a": 8.088}, "sites": [["Mg", "8a", 0.125, 0.125, 0.125], ["Co", "16d", 0.5, 0.5, 0.5], ["O", "32e", 0.2637, 0.2637, 0.2637]], "relaxed_in": "r²SCAN+U (U = 2.3 eV on Co)", "starting_structure": "a calculated one from the Materials Project"}, "values": {"electron_frohlich_coupling": 1.0, "electron_polaron_binding_meV": 81, "electron_polaron_mass_m_e": 1.3, "hole_frohlich_coupling": 2.58, "hole_polaron_binding_meV": null, "hole_polaron_mass_m_e": null, "mean_longitudinal_polar_phonon_meV": 79}, "ground_state": {"method": "r²SCAN+U", "program": "dft", "energy_above_hull_meV_per_atom": 0, "magnetic_order": "none"}, "notes_on_the_results": {"notes": ["ε∞ is 5.20 and ε₀ is 8.39, and 1/ε∞ − 1/ε₀, as a mean over directions, is 0.0733. The longitudinal polar modes that screen most lie between 55 and 93 meV.", "Electrons, at a point near k = (0.95, 0, 0): the conductivity mass is 1.1, and α uses ⟨√m⟩² = 1.1, over 2 bands. Summed over the polar modes, α is 1.00, and with a mean phonon of 79 meV the length √(ħ/2mω) is 6.7 Å. The polaron is bound by 80.5 meV, and its mass is 1.3.", "Holes, at a point near k = (1, 0.14, 0.14): the conductivity mass is 5.5, and α uses ⟨√m⟩² = 7.1. Summed over the polar modes, α is 2.58, and with a mean phonon of 79 meV the length √(ħ/2mω) is 2.6 Å. The polaron is bound by 213 meV, and its mass is 12. With the band's anisotropy, the coupling is taken to add to the polaron's mass as α = 3.62 would in a round band. By direction and band, the masses run from about 2.3 to 21 or more, so one mass stands for them only roughly. The polaron's binding and mass count as no value, and α is rough, since the length is too short for a model that treats the crystal as a continuum."]}, "run_times": {"this_property": ["r²SCAN+U DFPT Γ-point phonons, permittivity and Born charges with their ground state (14 atoms, 5×5×5 k-mesh, further k-points of its own for the field's response): 27 s on 16 vCPUs (AMD EPYC).", "r²SCAN+U single point with band energies, 4 runs (14 atoms, 7×7×7 k-mesh): from 8 s (bands at 1 k-point) to 17 s (bands at 99 k-points) on 4 vCPUs (AMD EPYC), summing to 47 s.", "Together these used 10 vCPU-minutes."]}}